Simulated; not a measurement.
{"series": "Loss of tBu from P(tBu)Z2 as a radical, in the gas", "what_changes": "the ligand Z, which stays", "about": "These values are gathered from the members' own records, and the series may have further members that aren't given here. A pair of members is compared in the methods that have both. The methods disagree on it if two put it in opposite orders, each by more than any stated margin, and it's otherwise too close to tell if one is within that margin. Signs are counted likewise. A percentage is null where the mean size is within the margin. Agreement between methods doesn't show that they're right.", "quantities": [{"quantity": "the reaction's enthalpy at 298 K, in kJ/mol", "methods_and_checks": ["Single points, in Gaussian bases, on PBE0-D3(BJ) structures, with shared vibrational and spin–orbit terms. CCSD(T) is in a triple-zeta basis, with MP2's correction to quadruple zeta. A member may never have been made. The check that follows covers only the members that are marked as within it. On 36 measured main-group bond enthalpies (nearly all to H, halogens or alkyls, and none of them to Ga or In), ωB97M-V is off by a mean of 10 kJ/mol (3.1%), and passes the marks that were set beforehand."], "members": [{"member": "PH2(tBu) (Z = H)", "note": "It's within the check.", "ωB97M-V": 277.8, "PBE0-D3(BJ)": 259.8, "r²SCAN-D4": 241.5, "ωB97M(2)": 284.2, "CCSD(T)": 276.6}, {"member": "PMe2(tBu) (Z = Me)", "note": "It's within the check.", "ωB97M-V": 279.2, "PBE0-D3(BJ)": 257.7, "r²SCAN-D4": 239.1, "ωB97M(2)": 286.1, "CCSD(T)": 280.6}, {"member": "P(tBu)3 (Z = tBu, tert-butyl)", "note": "It's within the check.", "ωB97M-V": 229.6, "PBE0-D3(BJ)": 205.6, "r²SCAN-D4": 185.2, "ωB97M(2)": 234.6, "CCSD(T)": 231.1}, {"member": "P(tBu)Cl2 (Z = Cl)", "note": "It's within the check.", "ωB97M-V": 274.5, "PBE0-D3(BJ)": 254.0, "r²SCAN-D4": 235.7, "ωB97M(2)": 283.0, "CCSD(T)": 276.8}], "agreement": {"margin": 4.0, "all methods": {"on_each_member's_sign": {"agree": 4, "disagree": 0}, "on_each_pair's_order": {"agree": 3, "disagree": 0, "too_close_to_tell": 3}}, "PBE0-D3(BJ) against ωB97M-V": {"on_each_member's_sign": {"agree": 4, "disagree": 0}, "on_each_pair's_order": {"agree": 3, "disagree": 0, "too_close_to_tell": 3}, "mean_difference": -21.0, "mean_absolute_difference_as_percent_of_the_mean_size": 7.9, "mean_absolute_difference_in_changes_between_members_as_percent_of_their_mean_size": 12.5}, "r²SCAN-D4 against ωB97M-V": {"on_each_member's_sign": {"agree": 4, "disagree": 0}, "on_each_pair's_order": {"agree": 3, "disagree": 0, "too_close_to_tell": 3}, "mean_difference": -39.9, "mean_absolute_difference_as_percent_of_the_mean_size": 15.0, "mean_absolute_difference_in_changes_between_members_as_percent_of_their_mean_size": 16.8}, "ωB97M(2) against ωB97M-V": {"on_each_member's_sign": {"agree": 4, "disagree": 0}, "on_each_pair's_order": {"agree": 3, "disagree": 0, "too_close_to_tell": 3}, "mean_difference": 6.7, "mean_absolute_difference_as_percent_of_the_mean_size": 2.5, "mean_absolute_difference_in_changes_between_members_as_percent_of_their_mean_size": 7.2}, "CCSD(T) against ωB97M-V": {"on_each_member's_sign": {"agree": 4, "disagree": 0}, "on_each_pair's_order": {"agree": 3, "disagree": 0, "too_close_to_tell": 3}, "mean_difference": 1.0, "mean_absolute_difference_as_percent_of_the_mean_size": 0.6, "mean_absolute_difference_in_changes_between_members_as_percent_of_their_mean_size": 7.0}}}, {"quantity": "the length of the bond that breaks, in Å", "methods_and_checks": ["Relaxed in PBE0-D3(BJ), in the DFT code. On 33 measured gas-phase bond lengths, PBE0-D3(BJ) is off by a mean of 0.009 Å (0.5%), and passes the marks that were set beforehand."], "members": [{"member": "PH2(tBu) (Z = H)", "PBE0-D3(BJ)": 1.873}, {"member": "PMe2(tBu) (Z = Me)", "PBE0-D3(BJ)": 1.879}, {"member": "P(tBu)3 (Z = tBu, tert-butyl)", "PBE0-D3(BJ)": 1.91}, {"member": "P(tBu)Cl2 (Z = Cl)", "PBE0-D3(BJ)": 1.865}]}]}